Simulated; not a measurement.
{"formula": "In2AlP3", "space_group": "I-4m2", "property": "large polarons", "method": {"name": "r²SCAN, by Fröhlich's model and Feynman's solution of it, from the band masses, the Born charges and the vibrations at Γ", "program": "dft", "known_error": "In our tests on six simple semiconductors and halides, the electrons' coupling lay within 20% of the value that follows from measurements in five (listed by Devreese, arXiv:cond-mat/0004497) and was half of it in CuCl (whose measured phonon we took from memory), and holes, edges of d or f bands and compounds of Pb, Bi or Po weren't tested."}, "notes": ["Spin–orbit coupling is left out. Where the edge is made of the p, d or f levels of In, it can change a mass severalfold, and the other values change with the mass.", "Masses are in electron masses, at the polar phonons' energy from each band edge, and α is the Fröhlich coupling. The model leaves out short-range forces, which can trap a carrier whatever its α.", "Here k is in the reciprocal vectors of the cell that is given.", "The remaining notes are on the crystal's structure and ground state.", "The gap in r²SCAN is typically 20 to 30% too narrow, by our tests."], "values": {"electron_frohlich_coupling": 0.18, "electron_polaron_binding_meV": 8.2, "electron_polaron_mass_m_e": 0.15, "hole_frohlich_coupling": 0.309, "hole_polaron_binding_meV": 14, "hole_polaron_mass_m_e": 0.45, "mean_longitudinal_polar_phonon_meV": 45}, "structure": {"cell": {"a": 4.067, "c": 17.308}, "sites": [["In", "4e", 0, 0, 0.3377], ["Al", "2a", 0, 0, 0], ["P", "2c", 0, 0.5, 0.25], ["P", "4f", 0, 0.5, 0.5737]], "relaxed_in": "r²SCAN", "starting_structure": "a calculated one, made by putting other elements into a structure from the Materials Project or the Crystallography Open Database and relaxing it with the learned potential PET-OMat"}, "ground_state": {"method": "r²SCAN", "program": "dft", "energy_above_hull_meV_per_atom": 15, "magnetic_order": "none"}, "notes_on_the_results": {"notes": ["ε∞ is 8.73 and ε₀ is 11.4, and 1/ε∞ − 1/ε₀, as a mean over directions, is 0.0270. The longitudinal polar modes that screen most lie between 40 and 54 meV.", "Electrons, at Γ: the conductivity mass is 0.14, and α uses ⟨√m⟩² = 0.15. Summed over the polar modes, α is 0.18, and with a mean phonon of 45 meV the length √(ħ/2mω) is 24.0 Å. The polaron is bound by 8.2 meV, and its mass is 0.15. Another valley at the zone-boundary point k = (0, 0, 1), 0.13 eV further from the gap, is left out.", "Holes, at Γ: the conductivity mass is 0.42, and α uses ⟨√m⟩² = 0.43, over 2 bands. Summed over the polar modes, α is 0.31, and with a mean phonon of 45 meV the length √(ħ/2mω) is 14.0 Å. The polaron is bound by 14.1 meV, and its mass is 0.45. With the band's anisotropy, the coupling is taken to add to the polaron's mass as α = 0.34 would in a round band. By direction and band, the masses run from about 0.11 to 2.0 or more, so one mass stands for them only roughly."]}, "run_times": {"this_property": ["r²SCAN DFPT Γ-point phonons, permittivity and Born charges with their ground state (6 atoms, 100 k-points, 600-point k-mesh for the density and further k-points of its own for the field's response): 53 s on 4 vCPUs (Intel Xeon 6975P-C).", "r²SCAN single point with band energies, 4 runs (6 atoms, 64 k-points): from 5 s (bands at 3 k-points) to 8 s (bands at 49 k-points) on 4 vCPUs (AMD EPYC), summing to 25 s.", "Together these used 5.2 vCPU-minutes."]}}